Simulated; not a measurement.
{"formula": "BaRhIn", "space_group": "P2_13", "property": "relaxed structure and formation energy", "method": {"name": "r²SCAN", "program": "dft", "known_error": "On alloys and other crystals with few anions or none in our tests, it missed measured formation enthalpies by 0.05 eV per atom and volumes by 1.5% on average. Its competing phases and elements may have used any of our builds. Put on one zero, their energies agreed within 0.13 meV per atom in nine of ten, but about one magnetic run in fifty ended in another state."}, "notes": ["A learned potential took the relaxation's first steps, and DFT finished it. No distortion of lower symmetry was looked for, except any that an order of spins or orbitals brings, so the crystal may be unstable against one.", "The hull is built from a list of measured and predicted phases of these elements, in the same method. Most of those were relaxed by a learned potential and then loosely by DFT, which in a few left the potential's cell as it was.", "In our tests the cohesive energies of 22 transition metals missed by 0.4 eV per atom on average, and a compound carries its elements' errors in proportion.", "The states at the Fermi level are averaged over about 0.1 eV.", "The formation energy is relative to bcc Ba, fcc Rh and tetragonal In."], "values": {"formation_energy_eV_per_atom": -0.475, "energy_above_hull_meV_per_atom": 33, "cohesive_energy_eV_per_atom": 3.77, "band_gap_eV": 0.0, "states_at_fermi_level_per_eV_per_atom": 0.54, "unenhanced_sommerfeld_coefficient_mJ_per_K2_per_mol_of_atoms": 1.28, "density_g_per_cm3": 6.56, "volume_Å3_per_atom": 29.96, "magnetic_order": "none", "dimensions_of_bonding": 3, "is_polar": false, "nearest_neighbours_Å": {"Rh–In": 2.61, "Ba–Rh": 3.21}, "neighbours": {"Ba": "4 Rh (1 at 3.21 and 3 at 3.37 Å) and 7 In (3 at 3.67, 3 at 3.84 and 1 at 4.07 Å)", "Rh": "3 In at 2.61 Å and 4 Ba (1 at 3.21 and 3 at 3.37 Å)", "In": "3 Rh at 2.61 Å and 7 Ba (3 at 3.67, 3 at 3.84 and 1 at 4.07 Å)"}, "lowest_mixture_of_other_formulas": [{"formula": "Ba3Rh4In4", "space_group": "I-43m", "share_of_atoms": 0.611, "formation_energy_eV_per_atom": -0.53, "structure_is_from": "OQMD"}, {"formula": "Ba2Rh2In", "space_group": "C2/c", "share_of_atoms": 0.278, "formation_energy_eV_per_atom": -0.418, "structure_is_from": "OQMD"}, {"formula": "BaIn", "space_group": "Cmcm", "share_of_atoms": 0.111, "formation_energy_eV_per_atom": -0.579, "structure_is_from": "the Materials Project"}], "energy_above_that_mixture_meV_per_atom": 29}, "structure": {"cell": {"a": 7.111}, "sites": [["Ba", "4a", 0.0786, 0.0786, 0.0786], ["Rh", "4a", 0.8175, 0.8175, 0.8175], ["In", "4a", 0.4086, 0.4086, 0.4086]], "relaxed_in": "r²SCAN", "before_relaxation": {"source": "a calculated one from the Alexandria database", "space_group": "P2_13", "cell": {"a": 7.152}, "sites": [["Ba", "4a", 0.0802, 0.0802, 0.0802], ["Rh", "4a", 0.8121, 0.8121, 0.8121], ["In", "4a", 0.4095, 0.4095, 0.4095]]}}, "notes_on_the_results": {"notes": ["The crystal lies 33 meV per atom above another structure of this formula, one from Alexandria in space group P2_1/c. That structure has a formation energy of −0.508 eV per atom and 29.6 Å³ per atom, and is listed with 12 atoms in its primitive cell. On its own mesh of k-points, that structure's gap is zero in r²SCAN.", "No lower state came from starting with parallel or opposed spins."]}, "run_times": {"relaxation_and_ground_state": ["The learned potential PET-MAD, first guess at the structure, which DFT may not use (12 atoms): 12 s on 4 vCPUs (AMD EPYC).", "r²SCAN single point, 8 runs (12 atoms): from 15 s (128 k-points, light settings) to 37 s (32 k-points, spin-polarised) on 4 vCPUs (Intel Xeon), summing to 3.4 min.", "r²SCAN single point, 4 runs (spin-polarised, light settings): from 18 s to 40 s (both of those: 24 atoms, 54 k-points) on 16 vCPUs, summing to 1.9 min.", "r²SCAN relaxation (12 atoms, 108 k-points, 4 steps): 16 s on 16 vCPUs (Intel Xeon).", "r²SCAN single point with band energies (12 atoms, 128 k-points, bands at 58 k-points): 23 s on 16 vCPUs (Intel Xeon).", "Together these used 55 vCPU-minutes."]}}